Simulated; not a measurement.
{"formula": "Ca4SmO(BO3)3", "space_group": "Cm", "property": "electronic permittivity and Born charges", "method": {"name": "HSE06 perturbation theory, with the ions held, on the structure from r²SCAN", "program": "our DFT code", "known_error": "In our tests of HSE06 on 19 crystals without moments, the electronic permittivity was typically 2% from the measured one, and at worst 35% too low, but no tested crystal had 4f in the core."}, "notes": ["The indices and the reflectance, at normal incidence, hold well below the gap and above the vibrations, and the polarisability is by Clausius and Mossotti's relation. A single permittivity is a mean over directions, and the single index and the reflectance follow from the mean electronic permittivity. The principal indices are listed lowest first, and the birefringence is their spread.", "Tensors have x along a and y in the plane of a and b, and a Born tensor is that of the atom at its site's listed position, with a row for each direction of the field. An element's sites are numbered in the structure's order.", "The structure's stability wasn't tested in HSE06.", "The remaining notes are on the crystal's structure and ground state.", "Sm is calculated as trivalent, with its 4f electrons held in the core, so their moment and levels are left out. Its PAW file is pslibrary's, regenerated with an added f projector that was set by agreement with VASP.", "Sm's empty 4f level may really lie below the conduction band, and narrow the gap.", "The gap in r²SCAN is usually too narrow, unless a real 4f level lies inside it."], "values": {"electronic_permittivity": 2.9, "refractive_index": 1.7, "principal_refractive_indices": [1.683, 1.71, 1.717], "birefringence": 0.034, "reflectance_below_the_gap": 0.068, "electronic_polarisability_Å3_per_formula_unit": 21.0, "electronic_permittivity_tensor": [[2.93, 0, 0.05], [0, 2.93, 0], [0.05, 0, 2.85]], "born_charges_e": [{"site": "Ca1", "mean": 2.41, "tensor": [[2.51, -0.16, 0.05], [-0.12, 2.33, -0.02], [0.06, -0.05, 2.4]]}, {"site": "Ca2", "mean": 2.37, "tensor": [[2.37, -0.12, 0.02], [-0.11, 2.39, -0.07], [0.02, -0.05, 2.35]]}, {"site": "Sm", "mean": 3.75, "tensor": [[3.35, 0, -0.28], [0, 3.59, 0], [-0.23, 0, 4.32]]}, {"site": "B1", "mean": 2.1, "tensor": [[2.9, 0, 0.61], [0, 2.81, 0], [0.54, 0, 0.59]]}, {"site": "B2", "mean": 1.94, "tensor": [[2.29, -0.36, 0.52], [-0.42, 2.23, 0.79], [0.53, 0.78, 1.3]]}, {"site": "O1", "mean": -2.34, "tensor": [[-2.36, 0, 0.11], [0, -1.89, 0], [0.09, 0, -2.78]]}, {"site": "O2", "mean": -2.05, "tensor": [[-2.91, 0, -0.25], [0, -1.44, 0], [-0.21, 0, -1.78]]}, {"site": "O3", "mean": -1.85, "tensor": [[-2.03, -0.22, -0.45], [-0.22, -1.74, -0.14], [-0.44, -0.14, -1.77]]}, {"site": "O4", "mean": -1.88, "tensor": [[-1.96, 0.42, -0.15], [0.39, -2.3, 0.11], [-0.14, 0.09, -1.37]]}, {"site": "O5", "mean": -1.86, "tensor": [[-1.62, 0.02, -0.09], [0.03, -2.32, -0.49], [-0.08, -0.5, -1.66]]}, {"site": "O6", "mean": -1.87, "tensor": [[-2.06, 0.28, 0], [0.28, -2.13, -0.18], [-0.04, -0.12, -1.42]]}]}, "structure": {"cell": {"a": 8.093, "b": 15.981, "c": 3.574, "beta": 101.35}, "sites": [["Ca", "4b", 0, 0.1129, 0], ["Ca", "4b", 0.1242, 0.3176, 0.331], ["Sm", "2a", 0.3578, 0, 0.6705], ["B", "2a", 0.7355, 0, 0.3736], ["B", "4b", 0.3106, 0.1944, 0.7558], ["O", "2a", 0.1822, 0, 0.0901], ["O", "2a", 0.5618, 0, 0.2762], ["O", "4b", 0.1543, 0.1708, 0.5578], ["O", "4b", 0.3215, 0.4252, 0.4222], ["O", "4b", 0.3273, 0.269, 0.9502], ["O", "4b", 0.4496, 0.1437, 0.7547]], "relaxed_in": "r²SCAN", "starting_structure": "a measured one from the Crystallography Open Database"}, "ground_state": {"method": "r²SCAN", "program": "our DFT code", "energy_above_hull_meV_per_atom": 0, "magnetic_order_without_4f_moments": "none"}, "run_times": {"this_property": ["Our DFT code, HSE06 single point (18 atoms, 10 k-points): 27 s on 16 vCPUs (AMD EPYC).", "Our DFT code, HSE06 DFPT permittivity and Born charges with their ground state (18 atoms, 10 k-points): 2.4 min on 16 vCPUs (AMD EPYC).", "Together these used 45 vCPU-minutes."]}}